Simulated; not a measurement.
{"formula": "TlPbO2Br", "space_group": "P2_1/m", "property": "electric field gradients and quadrupole couplings", "method": {"name": "r²SCAN+rVV10", "program": "dft", "known_error": "In our tests on 74 crystals, 83 quadrupole couplings of various elements lay typically 10% from the measured ones, and within 25% four times in five, though small ones can be far off."}, "notes": ["The gradients are for atoms at rest. Vzz is the tensor's principal value of largest size. A coupling is the size of eQVzz/h, for the isotope's tabulated quadrupole moment Q (Stone, IAEA, INDC(NDS)-0833, 2021). A site's number counts its element's sites in the structure's order.", "Spin–orbit coupling is left out, which can move the gradients at and beside Tl and Pb. In our tests it moved some heavy elements' by next to nothing, and Bi's in Bi₂Se₃ by over half.", "We haven't compared a gradient at Tl and Pb with measurement, so the known error doesn't cover it.", "The remaining notes are on the crystal's structure and ground state.", "The gap in r²SCAN+rVV10 is typically 20 to 30% too narrow, by our tests."], "caution": "Some of these results are doubtful; see the notes after them.", "values": {"sites": {"Tl": {"Vzz_1e21_V_per_m2": 16.3, "asymmetry": 0.97}, "Pb": {"Vzz_1e21_V_per_m2": -16.4, "asymmetry": 0.85}, "Br": {"Vzz_1e21_V_per_m2": 34.5, "asymmetry": 0.12, "Vzz_axis": "towards a neighbouring Tl", "isotope": "79Br", "quadrupole_coupling_size_MHz": 257, "highest_NQR_line_MHz": 129}, "O1": {"Vzz_1e21_V_per_m2": -4.39, "asymmetry": 0.32, "isotope": "17O", "quadrupole_coupling_size_MHz": 2.72, "highest_NQR_line_MHz": 0.799}, "O2": {"Vzz_1e21_V_per_m2": 4.51, "asymmetry": 0.36, "isotope": "17O", "quadrupole_coupling_size_MHz": 2.79, "highest_NQR_line_MHz": 0.818}}}, "structure": {"cell": {"a": 6.376, "b": 4.119, "c": 8.141, "beta": 79.85}, "sites": [["Tl", "2e", 0.1312, 0.25, 0.114], ["Pb", "2e", 0.2053, 0.25, 0.5817], ["Br", "2e", 0.5233, 0.25, 0.1816], ["O", "2e", 0.0179, 0.25, 0.8718], ["O", "2e", 0.981, 0.25, 0.3805]], "relaxed_in": "r²SCAN+rVV10", "starting_structure": "a calculated one from the Alexandria database"}, "ground_state": {"method": "r²SCAN+rVV10", "program": "dft", "energy_above_hull_meV_per_atom": 41, "magnetic_order": "none"}, "notes_on_the_results": {"notes": ["By Löwdin's projections, Br's p orbital along the axis of Vzz holds 1.57 electrons, and the two across it 1.87 each on average. These counts move charge from anions to cations, so they compare only between sites with like neighbours, and to about 0.03 electron. In our tests such counts followed large changes of a gradient, but not always those of about 10%.", "Where the asymmetry is near 1, Vzz's sign and axis say little.", "The remaining notes are on the crystal's structure and ground state.", "The crystal's relaxation moved far from the starting structure."]}, "run_times": {"this_property": ["r²SCAN+rVV10 single point with electric field gradients (10 atoms, 180 k-points): 39 s on 4 vCPUs (Intel Xeon).", "r²SCAN+rVV10 single point (10 atoms, 180 k-points): 25 s on 4 vCPUs (Intel Xeon).", "Together these used 4.3 vCPU-minutes."]}}